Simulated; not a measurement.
{"material": "amorphous Al₆₅Si₃₅ oxynitride with 25% N", "family": "silicate glasses and oxynitrides", "design": {"base": "Si", "second": "Al", "second_percent": 65, "third": null, "third_percent": 0, "fourth": null, "fourth_percent": 0, "nitrogen": 25}, "nominal_atomic_percent": {"Al": 26.12, "N": 14.96, "O": 44.87, "Si": 14.06}, "method": "The learned potential PET-MAD-S 1.6 cooled 6 melts of about 100 atoms (starting temperature 3500 to 4100 K) at 78 to 91 K/ps, with its pressure corrected to DFT's, to 45% of their starting temperature, and then to 300 K in a few ps. r²SCAN+rVV10 then relaxed each glass's atoms and volume at 0 K. Springs kept the hot anions from pairing. So fast a quench leaves more disorder than a real glass has, and the composition may really crystallise or unmix. VASP then calculated the cells in r²SCAN+rVV10 at one k-point, without spin. A cell counts as relaxed if no force is over 0.15 eV/Å. A learned potential proposes how the ions follow a strain or a field, and directions in which it slides are pinned. That can leave one cell's modulus a fifth too high. The moduli are Voigt's averages, an upper bound. Neighbours are counted within 1.32 times the cation's usual distance to its three nearest anions, and their means are over the cations. The mean bond length averages each kind of bond's median. The formation energy is from the elements' crystals and molecules, whose runs had their own cutoff and k-meshes, with no correction. The electrons' responses are plain r²SCAN's. The spectrum is of independent electrons on a finer mesh, with the empty bands raised by HSE06's shift. Tauc's line is fitted where α is 30,000 to 200,000 per cm, and no gap is given where it ends well below the cells' lowest transitions. The index is at 633 nm, from ε∞ in a finite field, with that spectrum's dispersion.", "check_against_measurements": {"summary": "Against measurements on dense films and bulk glasses of oxides and oxynitrides, this method's mean error, and its root-mean-square error in a change, were: density 1% low and 5% (45 cases); Young's modulus 18% low and 21% (29 cases); index 1% high and 3% (34 cases); dielectric constant κ 3% low and 37% (76 cases); Tauc gap 13% low and 23% (31 cases, and 1 with no value). Over amorphous materials of all sorts, they were 1% high and 2% for 50 bond lengths, and 1% high and 13% for 53 coordination numbers. No formation energy or thermal conductivity was compared.", "properties": {"density": {"bar": "met", "least_change_taken_as_resolved": "12%"}, "Young's modulus": {"bar": "missed, with an error in a change of 21% (23% among films), against a bar of 11% and 64% for predicting no change", "least_change_taken_as_resolved": "26%"}, "refractive index": {"bar": "missed, with an error in a change of 4.1% among films, against a bar of 3.5% and 19% for predicting no change", "least_change_taken_as_resolved": "7%"}, "dielectric constant κ": {"bar": "missed, with an error in a change of 37% (45% among films), against a bar of 15% and 90% for predicting no change", "least_change_taken_as_resolved": "45%"}, "Tauc gap": {"bar": "missed, with an error in a change of 23%, against a bar of 9% and 39% for predicting no change", "least_change_taken_as_resolved": "26%"}, "mean bond length": {"bar": "missed, with an error in a change of 2.7% among films, against a bar of 2% and 22% for predicting no change", "least_change_taken_as_resolved": "4%"}, "mean coordination number": {"bar": "missed, with an error in a change of 13% (15% among films), against a bar of 10% and 69% for predicting no change", "least_change_taken_as_resolved": "17%"}}}, "density_g_per_cm3": {"mean": 2.967, "standard_error": 0.021, "cells": 6}, "youngs_modulus_gpa": {"mean": 155.705, "standard_error": 5.772, "cells": 6}, "refractive_index": {"mean": 1.731, "standard_error": 0.005, "cells": 4}, "static_dielectric_constant": {"mean": 7.922, "standard_error": 0.168, "cells": 4}, "tauc_gap_ev": {"mean": 5.317, "standard_error": 0.109, "cells": 4}, "mean_coordination": {"mean": 4.264, "standard_error": 0.033, "cells": 6}, "mean_bond_length_angstrom": {"mean": 1.778, "standard_error": 0.003, "cells": 6}, "formation_energy_ev_per_atom": {"mean": -2.596, "standard_error": 0.006, "cells": 6}, "reuss_lower_bound_on_youngs_modulus_gpa": 145.334, "neighbours": {"Al": {"N": {"number": 1.108, "median_distance_angstrom": 1.878}, "O": {"number": 3.291, "median_distance_angstrom": 1.814}}, "N": {"Al": {"number": 1.944, "median_distance_angstrom": 1.878}, "Si": {"number": 1.433, "median_distance_angstrom": 1.712}}, "O": {"Al": {"number": 1.926, "median_distance_angstrom": 1.814}, "Si": {"number": 0.77, "median_distance_angstrom": 1.642}}, "Si": {"N": {"number": 1.536, "median_distance_angstrom": 1.712}, "O": {"number": 2.476, "median_distance_angstrom": 1.642}}}, "spectrum": {"note": "Near and below the gap it includes the defect states that so fast a quench leaves.", "photon_energy_ev": [4.3, 4.8, 5.3, 5.8, 6.3, 6.8, 7.3, 7.8, 8.3], "epsilon_2": [0.001, 0.022, 0.054, 0.102, 0.258, 0.382, 0.69, 1.001, 1.4]}, "notes_on_the_results": {"remarks": ["HSE06's highest filled and lowest empty levels at Γ, which may be a defect's, lie 4.12, 4.56, 4.00, 4.90 eV apart in the cells. It puts the six levels on each side of the gap 0.97 eV further apart, on average, than r²SCAN does.", "Tauc's line is fitted to the cells' mean r²SCAN spectrum of independent electrons, raised by that much, where α is 30,000 to 200,000 cm⁻¹. α first reaches 10,000 cm⁻¹ at 5.55 eV and 100,000 cm⁻¹ at 7.10 eV.", "The cells' own indices are 1.736, 1.741, 1.718, 1.732, and those cells' mean density is 2.951 g/cm³."]}, "run_times": ["melt and quench on the learned potential PET-MAD-S 1.6 (with VASP's single points, to correct its pressure), 6 runs (97 to 102 atoms): 2,917 to 7,733 s each on 4 vCPUs (AMD EPYC, Intel Xeon).", "r²SCAN+rVV10 relaxation in VASP, 6 runs (97 to 102 atoms): 268 to 480 s each on 16 vCPUs (AMD EPYC).", "r²SCAN response to a field in VASP, 4 runs (97 to 102 atoms): 329 to 1,133 s each on 16 vCPUs (AMD EPYC, Intel Xeon).", "r²SCAN+rVV10 force constants in VASP, 4 runs (97 to 102 atoms): 295 to 865 s each on 16 vCPUs (AMD EPYC, Intel Xeon).", "r²SCAN+rVV10 elastic constants in VASP, 6 runs (97 to 102 atoms): 482 to 789 s each on 16 vCPUs (AMD EPYC, Intel Xeon).", "HSE06 levels in VASP, 4 runs (97 to 102 atoms): 80 to 157 s each on 16 vCPUs (AMD EPYC, Intel Xeon).", "r²SCAN optical spectrum in VASP, 4 runs (97 to 102 atoms): 355 to 899 s each on 16 vCPUs (AMD EPYC)."]}